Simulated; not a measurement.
{"formula": "Rb2Zn(SeO4)2·6H2O", "space_group": "P2_1/c", "property": "electric field gradients and quadrupole couplings", "method": {"name": "r²SCAN", "program": "dft", "known_error": "In our tests on 74 crystals, 83 quadrupole couplings of various elements lay typically 10% from the measured ones, and within 25% four times in five, though small ones can be far off."}, "notes": ["The gradients are for atoms at rest. Vzz is the tensor's principal value of largest size. A coupling is the size of eQVzz/h, for the isotope's tabulated quadrupole moment Q (Stone, IAEA, INDC(NDS)-0833, 2021). A site's number counts its element's sites in the structure's order.", "Our tests had no ²H. Where water or a CH₃, NH₃ or NH₄ group turns, a measured coupling is an average, and can be far smaller.", "The remaining notes are on the crystal's structure and ground state.", "The gap in r²SCAN is typically 20 to 30% too narrow, by our tests."], "caution": "Some of these results are doubtful; see the notes after them.", "values": {"sites": {"Rb": {"Vzz_1e21_V_per_m2": 1.87, "asymmetry": 0.73, "isotope": "87Rb", "quadrupole_coupling_size_MHz": 6.04, "highest_NQR_line_MHz": 3.28}, "Zn": {"Vzz_1e21_V_per_m2": -3.51, "asymmetry": 0.25, "Vzz_axis": "towards a neighbouring O", "isotope": "67Zn", "quadrupole_coupling_size_MHz": 10.3, "highest_NQR_line_MHz": 3.07}, "H1": {"Vzz_1e21_V_per_m2": 3.28, "asymmetry": 0.1, "isotope": "2H", "quadrupole_coupling_size_MHz": 0.227, "highest_NQR_line_MHz": 0.176}, "H2": {"Vzz_1e21_V_per_m2": 3.15, "asymmetry": 0.12, "isotope": "2H", "quadrupole_coupling_size_MHz": 0.218, "highest_NQR_line_MHz": 0.17}, "H3": {"Vzz_1e21_V_per_m2": 3.44, "asymmetry": 0.11, "isotope": "2H", "quadrupole_coupling_size_MHz": 0.238, "highest_NQR_line_MHz": 0.185}, "H4": {"Vzz_1e21_V_per_m2": 3.3, "asymmetry": 0.11, "isotope": "2H", "quadrupole_coupling_size_MHz": 0.228, "highest_NQR_line_MHz": 0.177}, "H5": {"Vzz_1e21_V_per_m2": 3.29, "asymmetry": 0.13, "isotope": "2H", "quadrupole_coupling_size_MHz": 0.228, "highest_NQR_line_MHz": 0.178}, "H6": {"Vzz_1e21_V_per_m2": 3.2, "asymmetry": 0.13, "isotope": "2H", "quadrupole_coupling_size_MHz": 0.221, "highest_NQR_line_MHz": 0.173}, "Se": {"Vzz_1e21_V_per_m2": -1.45, "asymmetry": 0.76}, "O1": {"Vzz_1e21_V_per_m2": -12.4, "asymmetry": 0.78, "isotope": "17O", "quadrupole_coupling_size_MHz": 7.65, "highest_NQR_line_MHz": 2.1}, "O2": {"Vzz_1e21_V_per_m2": 17.0, "asymmetry": 0.09, "isotope": "17O", "quadrupole_coupling_size_MHz": 10.5, "highest_NQR_line_MHz": 3.15}, "O3": {"Vzz_1e21_V_per_m2": -12.6, "asymmetry": 0.82, "isotope": "17O", "quadrupole_coupling_size_MHz": 7.79, "highest_NQR_line_MHz": 2.12}, "O4": {"Vzz_1e21_V_per_m2": 17.3, "asymmetry": 0.06, "isotope": "17O", "quadrupole_coupling_size_MHz": 10.7, "highest_NQR_line_MHz": 3.21}, "O5": {"Vzz_1e21_V_per_m2": -13.0, "asymmetry": 0.65, "isotope": "17O", "quadrupole_coupling_size_MHz": 8.05, "highest_NQR_line_MHz": 2.25}, "O6": {"Vzz_1e21_V_per_m2": 16.9, "asymmetry": 0.1, "isotope": "17O", "quadrupole_coupling_size_MHz": 10.5, "highest_NQR_line_MHz": 3.14}, "O7": {"Vzz_1e21_V_per_m2": 16.9, "asymmetry": 0.08, "isotope": "17O", "quadrupole_coupling_size_MHz": 10.4, "highest_NQR_line_MHz": 3.13}}}, "structure": {"cell": {"a": 6.368, "b": 12.566, "c": 9.297, "beta": 105.01}, "sites": [["Rb", "4e", 0.344, 0.1554, 0.6349], ["Zn", "2a", 0, 0, 0], ["H", "4e", -0.0026, 0.184, 0.8531], ["H", "4e", 0.0721, 0.5949, 0.7684], ["H", "4e", 0.0948, 0.1257, 0.2424], ["H", "4e", 0.3151, 0.0895, 0.2075], ["H", "4e", 0.334, 0.5561, 0.4029], ["H", "4e", 0.3231, 0.6385, 0.5266], ["Se", "4e", 0.2691, 0.6369, 0.0946], ["O", "4e", 0.0264, 0.1099, 0.8303], ["O", "4e", 0.0368, 0.6793, 0.1227], ["O", "4e", 0.1646, 0.112, 0.1619], ["O", "4e", 0.2268, 0.565, 0.9423], ["O", "4e", 0.2926, 0.5636, 0.4972], ["O", "4e", 0.4008, 0.5626, 0.2357], ["O", "4e", 0.4243, 0.7399, 0.0831]], "relaxed_in": "r²SCAN", "starting_structure": "a measured one from the Crystallography Open Database"}, "ground_state": {"method": "r²SCAN", "program": "dft", "energy_above_hull_meV_per_atom": 0, "magnetic_order": "none"}, "notes_on_the_results": {"notes": ["Where the asymmetry is near 1, Vzz's sign and axis say little."]}, "run_times": {"this_property": ["r²SCAN single point with electric field gradients (62 atoms, 63 k-points): 20 s on 16 vCPUs (AMD EPYC)."]}}